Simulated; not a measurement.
{"film": "amorphous In–Ga–Zn oxide (In:Ga:Zn = 3:2:1)", "defect": "two H in an oxygen vacancy", "series": "Pairs of H in oxygen vacancies in amorphous In–Ga–Zn oxide (In:Ga:Zn = 3:2:1), from site to site", "method": "Plane-wave PAW DFT in our DFT code, at the one k-point (¼, ¼, ¼) and at the film's own fixed lattice. r²SCAN found the structures, with the middle of a smooth cutoff at 330 eV in the searches and then at 540 eV. HSE06, DD-PBE0 and HISS are single points at those structures, at 510 eV. DD-PBE0 has 1/ε∞ = 0.267 of exact exchange, by the film's calculated ε∞, and HISS is a double range-separated hybrid. An even number of electrons was relaxed without spin, and then tested for a lower magnetic state in r²SCAN, but in the hybrids only at saddles with a narrow gap. \"HSE06, relaxed\" is no single point, but has each structure converged again in HSE06. At each charge DFT relaxed starting structures about the site, and for a full shell that stayed there a learned potential proposed more. The lowest form at the site was taken, which needn't be the lowest in the cell. Where hops were searched, it then settled, step by step, into any lower minimum that it reaches with its electrons kept, either over less than 0.2 eV or, if that minimum is no hop away, by a way no higher than its lowest hop. Values are for the settled form unless they say otherwise. At charge 0 only forms with both H on metals were searched, and others may lie lower. At +2, which was searched less widely, the pair is H₂, or one H on metal with a hydroxyl near it. A formation energy has the Fermi level at the conduction edge, counts O from ½O₂ and H from ½H₂ at rest, and has Kumagai and Oba's correction for a charge's images. A level (q/q′) is the Fermi level at which those charges tie. Levels are counted from the same method's conduction edge in the perfect cell, with its atoms at rest, so a negative one is in the gap and a positive one in the band. That edge is at Γ, from a 2×2×2 mesh. Electrons that spread over more than a quarter of the atoms are the band's, and give no value. Atoms' shares and charges, lengths and harmonic wavenumbers are r²SCAN's. A free energy adds the ideal gas and three modes for each atom that comes or goes, and no other change in the film's vibrations or edges. To see whether the glass itself had relaxed, each full shell's form was undone, with any missing O put back in the best of up to 25 holes. A form one hop away wasn't, and may include such a gain. It's the end of one of the lowest few hops, and others may end lower. In, Ga and Zn count as bonded to O within 2.65, 2.35 and 2.5 Å, and to H within 2.45, 2.2 and 2.25. A bond to O is broken or made if it passes that by 0.15 Å on both sides. Coordinates are in Å from the O, the vacant site, the H or the middle of two H.", "film's_making": "The film is modelled by 8 cubic, periodic and stoichiometric cells of 174 atoms, with no surface and no hydrogen of their own. A learned potential cooled each from a melt, at 10 K/ps from 1,900 to 700 K, at no pressure. r²SCAN relaxed the cells to zero pressure, though a cube keeps a shear stress of about 1 GPa, and aged them: it put a vacancy (neutral, and +2) or a proton at each O, or a hydride beside each metal atom, relaxed, undid that and relaxed again, and kept any form that was over 0.04 eV lower with no O–O or metal–metal bond. A wider search can still find lower ones. A sputtered or ALD film isn't made so, and its structure may differ.", "known_errors": "At 34 sites r²SCAN's search was repeated with twice the effort and another seed. Of their 60 forms, 49 kept their energy within 0.05 eV. Seven came out lower, by up to 0.4 eV (about 30% of r²SCAN's gap), and four higher, by up to 0.75. Forms in five compositions were relaxed again in cells eight times as large, in r²SCAN at the lower cutoff and with no new search. Some bare vacancies then gave their electrons to the band, and fell by 0.4 to 1.5 eV (30% of r²SCAN's gap or more), so the small cell can hold forms that a film wouldn't. They were all three neutral ones whose filled level lay within 0.3 eV of the conduction edge, three of 13 from there to 0.7, and seven of nine at +1 within 0.6, but none of 13 deeper forms. With electrons kept at the defect, 39 levels moved by 0.05 eV (root mean square; 4% of that gap), and 81 formation energies by 0.06, but 20 others, in which more than five atoms move over 0.5 Å, by 0.18 (15%). At the same structures, 16 r²SCAN levels differed in VASP by 0.04 eV, and 40 formation energies by 0.07 (root mean squares; 3 and 5% of the gap). From each method's conduction edge, 29 levels lay on average 0.57 eV higher in r²SCAN than in the RPA with G₀W₀'s edge, and 0.40 higher in HSE06 (19 and 14% of G₀W₀'s gap). DD-PBE0's and HISS's differed from the RPA's by 2 and 5% of it (root mean squares), though their gaps are 17% wider.", "lab_check": "We found no measured thermodynamic level or formation energy of this defect in an amorphous film, so those and their trends with composition are unchecked. HSE06's gap of amorphous InGaZnO₄ is 21% under measured ones, and DD-PBE0's and HISS's are 8 to 9% over.", "cell": {"atoms": "In36 Ga24 Zn12 O102", "side_Å": 13.08, "film's_density_g/cm³": 6.15}, "site": "cell 2, site 82 (In2Zn), an O that was chosen at random, apart from its cell's others", "that_O_in_the_perfect_film": {"its_metals_(and_how_many_O_each_has)": "Zn at 2.01 Å (5 O), In at 2.04 Å (5 O), In at 2.10 Å (5 O)", "Bader_charge_e": -1.25, "electron's_potential_energy_over_the_mean_at_O_eV": 0.44}, "cell's_gap_eV": {"r²SCAN": 1.1, "HSE06": 2.18, "DD-PBE0": 3.04, "HISS": 3.07, "HSE06, relaxed": 2.29}, "calculated_static_permittivity_in_the_correction": 14.0, "charges": [{"charge": "+2", "starting_structures": "31, of which 2 went to another place or bonding", "hydrogen_is": "one H on metal and a hydroxyl", "hydrogen": [{"nearest_O_Å": 2.525, "its_metals": "In at 1.79 Å (4 O), Zn at 1.92 Å (4 O)", "other_H_Å": 3.411, "Bader_charge_e": -0.39}, {"nearest_O_Å": 0.967, "next_O_Å": 2.72, "between_those_O_Å": 3.68, "nearest_O's_metals": "Ga at 1.91 Å (5 O), In at 2.24 Å (6 O)", "other_H_Å": 3.411, "Bader_charge_e": 0.59}], "from_the_chosen_site_Å": 1.18, "film's_change": {"furthest_move": "In by 0.69 Å", "move_over_0.5_Å": "2 In", "bonds_broken": "1 In–O", "bonds_made": "2 In–O"}, "atoms_within_3.5_Å_xyz": "H -1.07 0.36 -1.28; H 1.07 -0.36 1.28; O -1.61 -0.07 1.59; Zn -0.58 2.13 -0.74; O 2.02 -0.43 1.12; O 1.56 1.16 -1.36; In -1.79 -1.94 0.73; Ga 1.86 -0.43 -2.14; O 0.82 2.74 0.53; O -1.17 -2.50 -1.13; In -1.41 -0.87 -2.54; O 2.10 -2.02 -1.21; In 2.77 1.52 0.32; O -2.45 2.22 -0.27; Ga -2.86 1.26 1.22", "H's_wavenumbers_cm⁻¹": [3731, 1594, 876, 614, 575, 492], "formation_energy_eV": {"r²SCAN": 1.44, "HSE06": 1.65, "DD-PBE0": 2.41, "HISS": 2.63, "HSE06, relaxed": 1.7}, "of_which_the_images'_correction_in_r²SCAN_eV": 0.4, "to_add_for_a_free_energy_eV": {"for its O, against 0.2 bar of O₂": {"100 °C": -0.38}, "for its H, against 0.05 bar of H₂": {"100 °C": 0.71}, "note": "Those two gases can't be in equilibrium together. In H₂, water sets a far lower potential for O, which wasn't calculated."}}, {"charge": "+1", "starting_structures": "2, of which 2 gave electrons to the conduction band", "no_form": "r²SCAN found none here, and the hybrids weren't tried."}, {"charge": "0", "starting_structures": "39", "hydrogen_is": "two H on metals", "hydrogen": [{"nearest_O_Å": 2.467, "its_metals": "In at 1.73 Å (4 O), In at 2.40 Å (6 O)", "other_H_Å": 2.682, "Bader_charge_e": -0.37}, {"nearest_O_Å": 2.553, "its_metals": "In at 1.78 Å (4 O), Zn at 2.03 Å (4 O)", "other_H_Å": 2.682, "Bader_charge_e": -0.39}], "from_the_chosen_site_Å": 0.65, "film's_change": {"furthest_move": "O by 0.53 Å", "move_over_0.5_Å": "1 O", "bonds_made": "1 In–O"}, "H's_wavenumbers_cm⁻¹": [1767, 1576, 711, 666, 604, 489], "formation_energy_eV": {"r²SCAN": 3.44, "HSE06": 3.37, "DD-PBE0": 3.38, "HISS": 3.63, "HSE06, relaxed": 3.37}, "a_lower_form_one_hop_away": {"hop": "from two H on metals to one H on metal and a hydroxyl", "barrier_in_r²SCAN_eV": 0.61, "formation_energy_eV": {"r²SCAN": 2.79, "HSE06": 2.68, "DD-PBE0": 2.72, "HISS": 3.14, "HSE06, relaxed": 2.69}}, "to_add_for_a_free_energy_eV": {"for its O, against 0.2 bar of O₂": {"100 °C": -0.38}, "for its H, against 0.05 bar of H₂": {"100 °C": 0.59, "250 °C": 0.82}, "note": "Those two gases can't be in equilibrium together. In H₂, water sets a far lower potential for O, which wasn't calculated."}}], "level_(+2/0)_from_the_conduction_edge_eV": {"r²SCAN": 1.0, "HSE06": 0.86, "DD-PBE0": 0.48, "HISS": 0.5, "HSE06, relaxed": 0.84}, "that_level_with_the_lower_forms_one_hop_away_eV": {"r²SCAN": 0.67, "HSE06": 0.52, "DD-PBE0": 0.16, "HISS": 0.25, "HSE06, relaxed": 0.5}, "stable_charge_at_the_conduction_edge,_before_any_hop": {"r²SCAN": "+2", "HSE06": "+2", "DD-PBE0": "+2", "HISS": "+2", "HSE06, relaxed": "+2"}, "those_methods_agree_on_it": true, "formation_energy_of_this_site's_vacancy_with_no_H,_before_any_settling_elsewhere,_by_charge_eV": {"+2": {"r²SCAN": 2.37, "HSE06": 2.5, "DD-PBE0": 3.25, "HISS": 3.44, "HSE06, relaxed": 2.57}, "0": {"r²SCAN": 2.8, "HSE06": 2.6, "DD-PBE0": 2.64, "HISS": 2.99, "HSE06, relaxed": 2.59}}, "energy_of_filling_it_from_H₂,_for_each_H,_with_electrons_at_the_conduction_edge_eV": {"from charge 0 to 0": {"r²SCAN": 0.32, "HSE06": 0.38, "DD-PBE0": 0.37, "HISS": 0.32, "HSE06, relaxed": 0.39}, "from charge +2 to 0": {"r²SCAN": 0.53, "HSE06": 0.43, "DD-PBE0": 0.06, "HISS": 0.09, "HSE06, relaxed": 0.4}}, "note_on_the_runs": "A run of rough relaxations has up to four, with the time of all and the steps of the longest.", "run_times": ["rough r²SCAN relaxations of a search, in our DFT code, 23 runs (174 to 175 atoms): 60 to 843 s each on 8 vCPUs (AMD EPYC, Intel Xeon).", "relaxations with a learned potential, and not DFT, 2 runs (175 atoms): 7 s each on one shared H100.", "r²SCAN relaxation and single point, in our DFT code, 3 runs (174 to 175 atoms): 163 to 277 s each on 8 vCPUs (AMD EPYC).", "single points in HSE06, DD-PBE0, HISS, with the search for lower states, in our DFT code, 3 runs (174 to 175 atoms): 38 to 42 s each on one H200.", "HSE06 relaxation and single point, in our DFT code, 3 runs (174 to 175 atoms): 20 to 24 s each on one H200.", "r²SCAN force constants by finite differences, in our DFT code, 3 runs (174 to 175 atoms): 191 to 657 s each on 8 vCPUs (AMD EPYC).", "the molecule O₂ in each method, in our DFT code (2 atoms): 291 s on 8 vCPUs (AMD EPYC).", "the molecule H₂ in each method, in our DFT code (2 atoms): 179 s on 8 vCPUs (AMD EPYC).", "single points in r²SCAN, HSE06, DD-PBE0, HISS, with the search for lower states, in our DFT code (174 atoms): 122 s on one H200.", "single points in HSE06, with the search for lower states, in our DFT code (174 atoms): 36 s on one H200."]}